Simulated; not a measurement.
{"formula": "Y2CoTiO6", "space_group": "P2_1/c", "property": "dielectric response", "method": {"name": "r²SCAN+U (U = 2.3 eV on Co and 1.4 eV on Ti) finite displacements for the vibrations and the Born charges, by forces and Berry phases, and HSE06 perturbation theory for the electronic permittivity, at 0 K, in its magnetic order", "program": "dft", "known_error": "In our tests of this method on magnetic insulators in which HSE06 gave a value, most of them with a U, the electronic permittivity was typically 5% from the measured one (12 crystals, whose mean errors reached 10%), and the static one typically 7% (15, many measured at room temperature, whose mean errors reached 21%)."}, "notes": ["Perturbation theory here doesn't take r²SCAN with spin, so the electronic permittivity is HSE06's, on the same structure.", "The indices and the reflectance, at normal incidence, hold well below the gap and above the vibrations, and the polarisability is by Clausius and Mossotti's relation. A single permittivity is a mean over directions, and the single index and the reflectance follow from the mean electronic permittivity. The principal indices are listed lowest first, and the birefringence is their spread.", "Tensors have x along a and y in the plane of a and b, and a Born tensor is that of the atom at its site's listed position, with a row for each direction of the field. An element's sites are numbered in the structure's order.", "The listed frequencies are harmonic, at Γ and transverse, with each degenerate set given once. Stability away from Γ wasn't calculated.", "The remaining notes are on the crystal's structure and ground state.", "In our tests on oxides, the gap in r²SCAN with a U missed measured ones by 0.5 eV on average, and was about as often too wide as too narrow.", "r²SCAN+U can choose the wrong magnetic order, or give one to a crystal that really has none."], "values": {"static_permittivity": 23.7, "electronic_permittivity": 4.63, "ionic_permittivity": 19.0, "refractive_index": 2.15, "principal_refractive_indices": [2.119, 2.156, 2.178], "birefringence": 0.059, "reflectance_below_the_gap": 0.133, "electronic_polarisability_Å3_per_formula_unit": 14.9, "static_permittivity_tensor": [[23.5, 0, 0.2], [0, 22.7, 0], [0.2, 0, 24.8]], "electronic_permittivity_tensor": [[4.63, 0, 0.05], [0, 4.74, 0], [0.05, 0, 4.51]], "born_charges_e": [{"site": "Y", "mean": 3.88, "tensor": [[4.01, 0.21, 0.14], [0.18, 4.02, 0.03], [-0.09, 0.25, 3.62]]}, {"site": "Co", "mean": 2.32, "tensor": [[2.17, 0.2, -0.12], [-0.05, 2.49, -0.06], [0.24, 0.03, 2.28]]}, {"site": "Ti", "mean": 5.5, "tensor": [[5.49, 0.28, 0.18], [0.18, 5.62, -0.15], [0.09, -0.04, 5.4]]}, {"site": "O1", "mean": -2.58, "tensor": [[-3.0, 0.53, -0.21], [0.56, -2.64, 0.09], [-0.23, -0.02, -2.1]]}, {"site": "O2", "mean": -2.61, "tensor": [[-2.4, -0.6, -0.33], [-0.57, -3.32, -0.52], [-0.26, -0.49, -2.1]]}, {"site": "O3", "mean": -2.61, "tensor": [[-2.45, 0.31, 0.37], [0.39, -2.11, 0.25], [0.42, 0.23, -3.26]]}], "infrared_active_frequencies_cm-1": [94, 122, 136, 158, 164, 170, 191, 193, 215, 231, 246, 250, 256, 285, 292, 311, 339, 340, 351, 361, 368, 389, 401, 411, 441, 472, 490, 517, 517, 520, 527, 551, 573], "permittivity_that_each_adds": [0.04, 0.04, 0.44, 1.62, 0.0, 1.35, 0.13, 1.7, 0.17, 1.42, 0.73, 2.49, 1.11, 0.0, 1.31, 0.05, 0.24, 0.24, 0.64, 1.65, 0.78, 0.29, 0.91, 0.37, 0.67, 0.0, 0.05, 0.03, 0.17, 0.11, 0.06, 0.17, 0.01], "other_optical_frequencies_cm-1": [136, 146, 157, 171, 172, 215, 259, 270, 302, 305, 327, 348, 401, 416, 436, 450, 457, 481, 498, 501, 551, 618, 684, 691], "highest_polar_longitudinal_frequency_cm-1": 716}, "structure": {"cell": {"a": 5.292, "b": 5.631, "c": 9.242, "beta": 124.21}, "sites": [["Y", "4e", 0.227, 0.0706, 0.7476], ["Co", "2a", 0, 0, 0], ["Ti", "2d", 0.5, 0, 0.5], ["O", "4e", 0.1445, 0.1858, 0.4445], ["O", "4e", 0.2549, 0.7065, 0.4353], ["O", "4e", 0.3766, 0.046, 0.2582]], "relaxed_in": "r²SCAN+U (U = 2.3 eV on Co and 1.4 eV on Ti)", "starting_structure": "a calculated one from the Alexandria database"}, "ground_state": {"method": "r²SCAN+U", "program": "dft", "energy_above_hull_meV_per_atom": 0, "magnetic_order": "antiferromagnetic"}, "notes_on_the_results": {"notes": ["Of the 19.0 that the ions add to the mean permittivity, 2.49 comes from the vibration at 250 cm⁻¹ (kinetic energy 49% O and 47% Co), 1.70 from that at 193 cm⁻¹ (42% Y, 31% Co and 23% O) and 1.65 from that at 361 cm⁻¹ (66% O and 30% Ti). The lowest vibration that adds 0.1 or more is at 136 cm⁻¹ (70% Y and 17% Ti), and adds 0.44. The polar vibrations' mean frequency, weighted by what each adds and taken over inverse squares, is 235 cm⁻¹.", "The lowest optical vibration's kinetic energy is 63% Y, 20% O and 13% Ti, and the highest one's 100% O.", "The structure's symmetry forbids piezoelectricity.", "For comparison, the crystal was relaxed again and calculated wholly in PBEsol, with a U of 3.32 eV on Co. Its volume there is 1.9% smaller. Its gap on the k-mesh is then 2.38 eV. That gives a mean electronic permittivity of 5.64 and a static one of 25.9, with the lowest vibration at 90 cm⁻¹. That relaxation, and any run in PBEsol with phonons or Berry phases, count in this record's times, but not in its values."]}, "run_times": {"this_property": ["r²SCAN+U finite-difference Γ-point phonons with their ground state (40 atoms, 24 k-points, spin-polarised): 30 min on 16 vCPUs (AMD EPYC).", "r²SCAN+U single point with Berry-phase polarisation, 31 runs (40 atoms, 36 k-points, spin-polarised): 31 s to 1.8 min each on 16 vCPUs, summing to 37 min.", "HSE06 single point (40 atoms, 9 k-points, spin-polarised): 11 min on 16 vCPUs (AMD EPYC).", "HSE06 DFPT permittivity and Born charges with their ground state (40 atoms, 9 k-points, further k-points of its own for the field's response, spin-polarised): 8.3 min on 32 vCPUs (Intel Xeon).", "PBEsol+U single point, 3 runs (40 atoms, spin-polarised): from 14 s (24 k-points) to 46 s (96 k-points) on 16 vCPUs (AMD EPYC), summing to 85 s.", "PBEsol+U search for the lowest filling of the orbitals (40 atoms, 9 k-points, spin-polarised, light settings): 6.5 min on 4 vCPUs (AMD EPYC).", "PBEsol+U relaxation (40 atoms, 24 k-points, spin-polarised, 5 steps): 25 s on 16 vCPUs (AMD EPYC).", "PBEsol+U single point with band energies, 3 runs (40 atoms, 96 k-points, spin-polarised): from 38 s (bands at 10 k-points) to 85 s (bands at 73 k-points) on 16 vCPUs (AMD EPYC), summing to 2.8 min.", "PBEsol+U DFPT Γ-point phonons, permittivity and Born charges with their ground state (40 atoms, 36 k-points, 96-point k-mesh for the field's response in a reduced basis, spin-polarised): 3.3 h on 16 vCPUs (AMD EPYC).", "Together these used 80 vCPU-hours."]}}